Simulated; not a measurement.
{"formula": "CaFe4Sb12", "space_group": "Im-3", "property": "the elastic constants, and the bulk, shear and Young's moduli, in a hybrid", "method": {"name": "small strains in a hybrid, starting from the crystal as relaxed in PBE0", "program": "dft", "run_in": "PBE0", "in_general": "The crystal is strained slightly along each independent direction, in the hybrid that relaxed it and its own magnetic order. Each cell's atoms are relaxed on a coarse k-mesh, and r²SCAN's change of stress on a fine one corrects for that, except in a magnetic or correlated insulator, or where a strain nearly closes r²SCAN's gap. The moduli are Hill's means at 0 K. The DFT code relaxes the crystal and each strained cell's atoms, and gives the stresses. Our own scripts combine them and fit the constants.", "caveats": ["Those differ slightly, which adds to the error of any difference between the runs, and can by itself fail a check."]}, "caution": "Some of these results are doubtful; see the notes after them.", "structure": {"cell": {"a": 9.247}, "sites": [["Ca", "2a", 0, 0, 0], ["Fe", "8c", 0.25, 0.25, 0.25], ["Sb", "24g", 0, 0.1565, 0.3399]], "relaxed_in": "PBE0", "starting_structure": "a calculated one from the Materials Project"}, "values": {"bulk_modulus_in_GPa": null, "shear_modulus_in_GPa": null, "Young's_modulus_in_GPa": null}, "notes_on_the_results": {"notes": ["There are no reliable elastic constants in PBE0. A strained cell lies 1.8 meV per atom lower than it would if its stress were linear in the strain, so the stresses give no reliable elastic constants. That can happen where a strain lets an open shell's orbitals or spins settle into another state, or where the crystal is near an instability.", "A linear fit to the stresses all the same gives, in GPa, C₁₁ = 172, C₁₂ = 25.1, C₄₄ = 39.3 (atoms relaxed under strains of about 2%). Hill's mean of those gives a bulk modulus of 74.0 GPa and a shear modulus of 50.6 GPa. These numbers may be far off, and don't count as results."]}, "run_times": {"this_calculation": ["r²SCAN relaxation in a fixed cell for the elastic constants, 3 runs (34 atoms, 5×5×5 k-mesh, spin-polarised, 5 steps): 3.6 to 12 min each on 16 vCPUs (AMD EPYC), summing to 25 min.", "PBE0 relaxation in a fixed cell for the elastic constants, 3 runs (34 atoms, 4 k-points, spin-polarised): from 14 min (4 steps) to 1.7 h (5 steps) on 32 vCPUs, summing to 2.8 h.", "r²SCAN single point for the elastic constants, 3 runs (34 atoms, 4 k-points, spin-polarised): 14 to 34 s each on 4 vCPUs (AMD EPYC), summing to 69 s.", "r²SCAN single point for the elastic constants, 3 runs (34 atoms, 5×5×5 k-mesh, spin-polarised): 37 s to 4.2 min each on 16 vCPUs, summing to 8.6 min.", "Together these used 99 vCPU-hours."]}}